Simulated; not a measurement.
{"formula": "La2MgS4", "space_group": "I-42d", "property": "effective masses", "method": {"name": "r²SCAN without spin–orbit coupling or phonons, as the bare bands' conductivity masses, averaged over each edge's carriers at 300 K", "program": "The DFT code and BoltzTraP2 26.3.1", "known_error": "In our tests against HSE06 with spin–orbit coupling, r²SCAN's mean masses were 8% off for the electrons of 12 semiconductors and 13% off for the holes of nine, which were mostly too light."}, "notes": ["A carrier's mass is the harmonic mean over directions.", "The distance to the next band is the least at one k-point, among the states within 0.1 eV of the edge.", "Spin–orbit coupling splits a degenerate valence top, and can make the holes' density-of-states mass lighter.", "Coordinates of k are in the reciprocal axes of the conventional cell.", "The remaining notes are on the crystal's structure and ground state.", "The gap in r²SCAN is typically 20 to 30% too narrow, by our tests."], "caution": "The crystal's structure or ground state is in some doubt; see the notes after the results.", "values": {"electron_mass_mₑ": 1.0, "electron_masses_by_direction_mₑ": {"in the ab plane": 1.1, "along c": 0.93}, "electron_density_of_states_mass_mₑ": 1.5, "effective_density_of_conduction_states_at_300_K_per_cm3": 4.6e+19, "conduction_bottom_at": "near k = (0, 0, 0.15)", "distance_to_the_next_conduction_band_eV": 0.1, "hole_mass_mₑ": 1.0, "hole_masses_by_direction_mₑ": {"in the ab plane": 0.81, "along c": 2.6}, "hole_density_of_states_mass_mₑ": 3.1, "effective_density_of_valence_states_at_300_K_per_cm3": 1.4e+20, "valence_top_at": "Γ", "distance_to_the_next_valence_band_eV": 0.0}, "structure": {"cell": {"a": 8.473, "c": 9.023}, "sites": [["La", "8d", 0.3637, 0.25, 0.125], ["Mg", "4a", 0, 0, 0], ["S", "16e", 0.0673, 0.2044, 0.3103]], "relaxed_in": "r²SCAN", "starting_structure": "a calculated one from the Alexandria database"}, "ground_state": {"method": "r²SCAN", "program": "dft", "energy_above_hull_meV_per_atom": 99, "magnetic_order": "none"}, "notes_on_the_results": {"notes": ["Two bands meet at the valence top, to within 5 meV.", "The remaining notes are on the crystal's structure and ground state.", "Another structure of this formula, one from the Materials Project in space group Pnma, lies 31 meV per atom below the crystal."]}, "run_times": {"this_property": ["r²SCAN single point with band energies, 2 runs (14 atoms, 3×3×3 k-mesh): 15 s (bands at 2 k-points) and 29 s (bands at 27 k-points) on 4 vCPUs (Intel Xeon).", "r²SCAN single point with band energies, 5 runs (14 atoms, 3×3×3 k-mesh): from 17 s (bands at 245 k-points) to 61 s (bands at 320 k-points) on 16 vCPUs, summing to 2.9 min.", "BoltzTraP2, band interpolation and Boltzmann transport (14 atoms, 7 bands, 536 irreducible k-points): 13 s on 4 vCPUs (Intel Xeon).", "Together these used 50 vCPU-minutes."]}}